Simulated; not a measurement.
{"formula": "PtS2", "space_group": "R-3m", "property": "Seebeck coefficient against doping and temperature", "of": {"carriers": "holes"}, "method": {"name": "Boltzmann equation at a constant relaxation time, on HSE06's bands with spin–orbit coupling, as our own script fitted them to its levels and r²SCAN's", "program": "The DFT code and BoltzTraP2 26.3.1", "known_error": "In our only tests with gaps over 1 eV in r²SCAN, on three oxides and TiCoSb, whose gaps reach 2.2 eV, it fell short of all 14 measured coefficients, typically by a third. Our checks add no k-points between the lines that a note describes, so a value can occasionally be off by several times what they show, above all where many bands cross near an edge, as in a supercell."}, "notes": ["Each mass is that of one parabolic band with as many holes and the same conductivity or Seebeck coefficient.", "The values without an axis are for grains of all orientations side by side.", "While one sign of carrier conducts, the coefficient depends on how the relaxation time changes with energy, and not on its length. The second set of values has scattering in proportion to the density of states, which in doped crystals missed measurements by more, nearly always falling short, and sometimes had the wrong sign.", "The highest power factor is sought among the dopings of 10¹⁷ to 10²¹ per cm³ that give the coefficient the carriers' own sign, and leave the Fermi level within 0.5 eV of the gap.", "Doping only moves the Fermi level in the static crystal's bands, which is crude at 10²¹ per cm³. Phonon drag and polarons are left out, and whether the crystal can be so doped or so heated isn't calculated."], "caution": "The crystal's structure or ground state is in some doubt; see the notes after the results.", "structure": {"cell": {"a": 3.54, "c": 31.952}, "sites": [["Pt", "6c", 0, 0, 0.0805], ["S", "6c", 0, 0, 0.214], ["S", "6c", 0, 0, 0.3754]], "relaxed_in": "r²SCAN+rVV10", "starting_structure": "a calculated one from the Open Quantum Materials Database"}, "values": {"net_doping_per_cm3": [1e+18, 1e+19, 1e+20, 1e+21], "seebeck_coefficient_microvolt_per_K": {"300 K": [660, 462, 264, 76], "600 K": [715, 516, 318, 118], "900 K": [740, 547, 348, 150]}, "seebeck_coefficient_with_scattering_by_density_of_states_microvolt_per_K": {"300 K": [651, 453, 256, 95], "600 K": [727, 528, 331, 139], "900 K": [751, 557, 359, 156]}, "seebeck_coefficient_by_axis_microvolt_per_K": {"a": {"300 K": [676, 477, 279, 85], "600 K": [727, 528, 329, 125], "900 K": [749, 556, 357, 156]}, "c": {"300 K": [630, 432, 233, 45], "600 K": [682, 483, 285, 91], "900 K": [708, 517, 318, 125]}}, "conductivity_over_relaxation_time_1e18_per_ohm_m_s": {"300 K": [0.021, 0.21, 2.1, 20], "600 K": [0.02, 0.2, 2.0, 19], "900 K": [0.02, 0.2, 2.0, 19]}, "conductivity_over_relaxation_time_by_axis_1e18_per_ohm_m_s": {"a": {"300 K": [0.02, 0.2, 2.1, 23], "600 K": [0.022, 0.22, 2.2, 23], "900 K": [0.023, 0.23, 2.3, 23]}, "c": {"300 K": [0.022, 0.22, 2.1, 14], "600 K": [0.016, 0.16, 1.6, 12], "900 K": [0.014, 0.14, 1.3, 11]}}, "undoped_seebeck_coefficient_microvolt_per_K": {"900 K": -447}, "undoped_seebeck_coefficient_with_scattering_by_density_of_states_microvolt_per_K": {"900 K": -291}, "undoped_seebeck_coefficient_by_axis_microvolt_per_K": {"a": {"900 K": -416}, "c": {"900 K": -533}}, "undoped_conductivity_over_relaxation_time_1e18_per_ohm_m_s": {"900 K": 0.0023}, "undoped_conductivity_over_relaxation_time_by_axis_1e18_per_ohm_m_s": {"a": {"900 K": 0.0025}, "c": {"900 K": 0.0018}}, "undoped_carriers_of_each_sign_per_cm3": {"900 K": 3.4e+16}, "fermi_level_below_the_valence_band_top_eV": {"300 K": [-0.14, -0.08, -0.02, 0.09], "600 K": [-0.33, -0.21, -0.08, 0.08], "900 K": [-0.52, -0.34, -0.16, 0.07]}, "conductivity_mass_in_electron_masses": {"300 K": [1.4, 1.4, 1.3, 1.4], "600 K": [1.4, 1.4, 1.4, 1.4], "900 K": [1.4, 1.4, 1.4, 1.5]}, "seebeck_mass_in_electron_masses": {"300 K": [3.6, 3.6, 3.5, 2.6], "600 K": [2.8, 2.8, 2.7, 2.2], "900 K": [2.3, 2.3, 2.3, 2.0]}, "highest_power_factor_over_relaxation_time_1e10_W_per_m_K2_s": {"300 K": 18, "600 K": 32, "900 K": 44}, "doping_at_that_power_factor_per_cm3": {"300 K": 3e+20, "600 K": 5e+20, "900 K": 7e+20}, "seebeck_coefficient_at_that_power_factor_microvolt_per_K": {"300 K": 166, "600 K": 178, "900 K": 176}, "gap_of_these_bands_eV": 1.55}, "ground_state": {"method": "r²SCAN+rVV10", "program": "dft", "energy_above_hull_meV_per_atom": 0, "magnetic_order": "none"}, "notes_on_the_results": {"notes": ["The bands are r²SCAN's, corrected by a fit to HSE06's own levels at 51 k-points. Near the edges the fit misses a point that is left out of it by about 4 meV, on average.", "The bands have a gap of 1.55 eV, against a gap of 1.03 eV in r²SCAN with spin–orbit coupling.", "Within 0.3 eV of their top, the valence bands have maxima at a point near k = (0.07, 0.03, 0.06) (one valley). Here k is in the reciprocal axes of the conventional cell. Valleys with a barrier of under 15 meV between them count as one. Where two bands cross, the interpolation can make the crossing look like a valley.", "The sums count the calculated bands' states within 1.2 eV of the band edges, with BoltzTraP2's limit on the Fermi function's argument (fd._FD_XMAX) set to 60. For the second set, our script finds the mean squared velocity at each energy in bins of 0.005 meV, on up to eight randomly shifted k-meshes.", "BoltzTraP2 interpolated the bands from 1,163 k-points that symmetry leaves distinct, and misses further points near the edges by about 1 meV. The crystal's lattice planes lie up to 10.7 Å apart, so each k-point near a band edge was put on a line of 12 across the zone, at right angles to those planes. As a check, the sums were repeated with lines of half as many, and with a Fourier series that is smoother from one line to the next, each time with other random shifts. That changes the given tables of Seebeck coefficients and conductivities by 1% or less, with a coefficient's size taken as at least 86 μV/K and at most 500.", "The undoped values hang on the gap, and the coefficient above all on the assumption that electrons and holes have the same relaxation time. At 900 K they hold only for a perfect crystal, since a real one's defects can outnumber so few carriers. At 300 and 600 K so few carriers cross the gap that they aren't given.", "The remaining notes are on the crystal's structure and ground state.", "At its size, the gap in r²SCAN+rVV10 is typically 20 to 40% too narrow, by our tests, and can be under half the real one."]}, "run_times": {"this_property": ["r²SCAN single point, 2 runs (6 atoms): 7 s (100 k-points) and 7 s (432 k-points) on 4 vCPUs (AMD EPYC).", "r²SCAN single point with band energies, 4 runs (6 atoms, 100 k-points): from 5 s (bands at 15 k-points) to 7 s (bands at 26 k-points) on 4 vCPUs (AMD EPYC), summing to 25 s.", "r²SCAN+SOC single point with band energies, 5 runs (6 atoms, 100 k-points): from 6 s (bands at 127 k-points) to 31 s (bands at 126 k-points) on 16 vCPUs, summing to 72 s.", "r²SCAN+SOC single point with band energies, 3 runs (6 atoms, 100 k-points): from 12 s (bands at 13 k-points) to 15 s (bands at 24 k-points) on 4 vCPUs (Intel Xeon), summing to 40 s.", "Gaussian-process model of a hybrid's correction to the bands, 3 runs: 1 to 2 s each on 4 vCPUs (AMD EPYC), summing to 5 s.", "HSE06+SOC single point with band energies, 2 runs (6 atoms, 64 k-points, light settings): 54 s (bands at 18 k-points) and 82 s (bands at 23 k-points) on 16 vCPUs (Intel Xeon).", "r²SCAN+SOC single point with band energies, 4 runs (6 atoms, 100 k-points): from 11 s (bands at 163 k-points) to 12 s (bands at 162 k-points) on 16 vCPUs (Intel Xeon), summing to 45 s.", "BoltzTraP2, band interpolation and Boltzmann transport, 3 runs (6 atoms, 9 bands): from 20 s to 29 s (both of those: 1,163 irreducible k-points) on 4 vCPUs (AMD EPYC), summing to 73 s.", "BoltzTraP2, band interpolation and search for valleys (6 atoms, 9 bands, 519 irreducible k-points): 7 s on 4 vCPUs (AMD EPYC).", "Together these used 78 vCPU-minutes."]}}